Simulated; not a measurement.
{"formula": "Ba2Cu2O5", "space_group": "Pbam", "property": "magnetic ordering temperature, exchange couplings and magnons", "method": {"name": "r²SCAN linear response, with a classical Monte Carlo", "program": "The DFT code and UppASD 6.0.2"}, "notes": ["These values belong to the calculated collinear order, which may well not be the real one, and another order would have others.", "The spins are turned slightly, with all the electrons free to relax, and the energy is mapped on E = −Σ J e·e over pairs of unit vectors, so a positive J favours parallel spins.", "The Curie–Weiss temperature is much rougher than an ordering temperature, and can have the wrong sign where couplings compete.", "A coupling's neighbours are the number of such pairs that an atom of its first site has, on average.", "An element's sites are numbered as they come in the structure.", "The remaining notes are on the crystal's structure and ground state.", "Without a U, r²SCAN can turn an insulating oxide or halide with moments into a metal.", "r²SCAN can give a metal moments that are too large, or that the real one lacks, and can choose the wrong order."], "caution": "Some of these results are doubtful; see the notes after them.", "structure": {"cell": {"a": 5.759, "b": 11.417, "c": 3.807}, "sites": [["Ba", "4g", 0.2472, 0.1341, 0], ["Cu", "4h", 0.2274, 0.8762, 0.5], ["O", "2b", 0, 0, 0.5], ["O", "4g", 0.2427, 0.3947, 0], ["O", "4h", 0.0363, 0.2689, 0.5]], "relaxed_in": "r²SCAN", "starting_structure": "a guess, made by putting other elements into another crystal's structure, and relaxing or resizing it with learned potentials"}, "values": {"curie_temperature_K": 16, "mean_field_temperature_K": 36, "curie_weiss_temperature_K": 36, "model_keeps_the_order": true, "magnon_bandwidth_meV": 287, "spin_wave_stiffness_meV_Å2": 139, "exchange_stiffness_pJ_per_m": 0.14, "mean_spins_with_what_they_induce_μB": {"O1": 0.13, "O2": 0.09}, "chief_couplings": [{"pair": "O1–O2", "distance_Å": 2.7, "neighbours": 4, "J_meV": 2.15}, {"pair": "O1–O2", "distance_Å": 6.02, "neighbours": 4, "J_meV": 0.46}, {"pair": "O1–O2", "distance_Å": 6.55, "neighbours": 4, "J_meV": -0.06}, {"pair": "O2–O2", "distance_Å": 3.69, "neighbours": 1, "J_meV": 0.09}, {"pair": "O2–O2", "distance_Å": 3.81, "neighbours": 1, "J_meV": -0.13}, {"pair": "O2–O2", "distance_Å": 3.81, "neighbours": 2, "J_meV": 0.1}, {"pair": "O2–O2", "distance_Å": 5.39, "neighbours": 2, "J_meV": 0.33}, {"pair": "O2–O2", "distance_Å": 8.52, "neighbours": 2, "J_meV": 0.16}, {"pair": "O1–O1", "distance_Å": 3.81, "neighbours": 2, "J_meV": 0.67}, {"pair": "O1–O1", "distance_Å": 7.61, "neighbours": 2, "J_meV": 0.74}, {"pair": "O1–O1", "distance_Å": 11.42, "neighbours": 2, "J_meV": -0.27}, {"pair": "O1–O1", "distance_Å": 11.42, "neighbours": 2, "J_meV": 0.0}]}, "ground_state": {"method": "r²SCAN", "program": "dft", "energy_above_hull_meV_per_atom": 85, "magnetic_order": "ferromagnetic", "kind_of_order_is_decided_in_this_method": false}, "notes_on_the_results": {"notes": ["No d or f shell in it has a moment of over 0.25 μB, so the model takes the atoms with the largest moments for its spins. Such moments needn't act as rigid spins, so its temperatures may be far off.", "An oxide or a halide without a gap is often a false metal, whose couplings can be far from the real crystal's.", "In this calculation it is a metal.", "All of one atom's couplings add up to: O1 +12.8, O2 +6.64 meV. The model fades them out between 12 and 24 Å, and each sum is of the faded ones, though the chief couplings are given whole.", "In the model this order is stable against every small turn, so no spiral, canting or other order lies lower.", "In one direction its order has next to no stiffness, since its layers or chains are hardly coupled or since couplings cancel, and a lone layer or chain of such spins never quite orders. So the Monte Carlo's figure is only an estimate: the temperature at which the order spreads across the finite sample that was simulated, or across one of its layers. Whether and where the real crystal orders would depend on its anisotropy and on quantum fluctuations, which are left out.", "The magnons are from linear spin-wave theory without anisotropy. Their stiffness is the geometric mean of three principal values that run from 32 to 760 meV Å². The higher magnons would be broadened by the electrons' spin flips. The model holds these small moments at a fixed size, so its magnons may be far off.", "The response is on a k-mesh of 490 points, with a smearing of 0.1 eV.", "Moments this small change their size as they turn, which the model leaves out, so the temperatures may be wrong by a factor of two or more.", "A metal's distant couplings converge slowly. In our test on 142 metals of up to 16 atoms, by the force theorem, a k-mesh 1.5 times as fine, with the couplings faded out by 36 Å, changed the mean-field temperature by a median 1%. It changed those stiffnesses and magnon speeds that we would give as values by a median 3%, and one in ten by over 14%, and it reversed the order's stability against small turns in 9 of the metals.", "The remaining notes are on the crystal's structure and ground state.", "Another structure of this formula, one from the Materials Project in space group Pna2_1, lies 56 meV per atom below the crystal.", "The magnetic order is undecided, since the lowest states are too close to rank with confidence."]}, "run_times": {"this_property": ["r²SCAN single point (18 atoms, 64 k-points, spin-polarised, light settings): 44 s on 4 vCPUs (Intel Xeon).", "r²SCAN single point with exchange couplings (18 atoms, 490 k-points, spin-polarised): 11 min on 16 vCPUs (Intel Xeon).", "UppASD, classical Heisenberg Monte Carlo temperature scan with the model's ground state and spin waves (6 spins and 4,184 couplings per cell, supercells of some thousands of spins): 6.7 min on 2 vCPUs (AMD EPYC).", "Together these used 3.1 vCPU-hours."]}}